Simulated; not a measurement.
{"material": "amorphous TiO₂ on monolayer WSe₂", "family": "amorphous insulators on monolayer channels", "design": {"channel": "WSe2", "host": "Ti", "guest": null, "share": 0.5, "nitrogen": 0}, "what": "one periodic stack of amorphous TiO₂ and monolayer WSe₂, with two interfaces", "formula": "Ti41W12H8O86Se24", "method": "A stack is periodic, with one perfect trigonal prismatic sheet of 12 formula units between the two faces of a film of the insulator. The film was melted and quenched alone by the learned potential PET-MAD, with every mass set to 25 u, and four hydrogens on each face, which extra anions balance (two H₂O in an oxide). Restraints kept it within 21 Å, the anions apart, and each hydrogen on an anion near its face. That potential, with D3's dispersion, laid the sheet on the film and set the stack's height. Then r²SCAN+rVV10 relaxed its atoms for up to about eight steps at Γ, and r²SCAN at one other k-point lined up the sheet and the film's middle by the potentials at their atoms. The insulator's edges are medians over 6 cells of the glass alone, which PET-MAD quenched and r²SCAN relaxed. They are from PBE0 with 1/ε∞ of exact exchange, in one snapshot of PET-MAD's zero-point and 300 K vibrations. The sheet is cut from the 2H crystal, as r²SCAN+rVV10 relaxes that. Its edges are the free sheet's in HSE06, each moved as spin–orbit coupling moves r²SCAN's. The code is our DFT code, but for the crystal, the spin–orbit shifts and the glass's ε∞, which are VASP's.", "check_against_measurements": {"summary": "This method failed its check, against 20 barriers for holes by photoemission on MoS₂ and WS₂ of one or more layers. A change of insulator was 1.31 eV off (root mean square), where 0.5 was allowed and predicting no change gives 1.28. The values were 1.0 eV off, and the worst, one each of TiO₂ and ZnO, 2.5 eV. Three changes of channel on silica were 0.95 eV off, against 0.57. Six conduction edges by internal photoemission were from 0.4 eV too low to 1.4 eV too high. These figures are from before hydrogen was tethered to the anions in the melt. The channel's gap, which the barrier for electrons subtracts, is unchecked, as are the density, the permittivity and the bonds.", "properties": {}}, "caveats": ["The barriers rest on the dipoles of the film's faces, which the potential and the assumed amount of hydrogen set, and the standard errors leave that out. The potential feels no long-range field, and nothing keeps a film unpolarised. So a stack's barriers are for the film's middle, between faces whose own can differ by 2 eV. An insulator that is grown on a sheet may meet it quite differently, and its screening of the sheet's gap isn't included.", "A stack has a gap if r²SCAN gives it over 0.3 eV at its one k-point. The others are averaged in, and the mean is unsound if they are the majority.", "By our own rule, a cell is partly crystallised if its cations' strongest Bragg peak is over half a perfect crystal's. Glassy ones have 0.15 to 0.4 of it, and some lie between.", "The hybrid's gaps of these glasses can miss those of real films by about 2 eV either way. Silica's is 9.9 eV against a measured 8.9 (Afanas'ev and Stesmans, 2000).", "The quick quench leaves defects in some films, such as molecules of water, or silicon with under four anions."], "this_stack": {"electron_barrier_ev": -0.579, "hole_barrier_ev": 3.477, "r2scan_gap_at_one_k_point_ev": 0.883}, "mean_of_all_stacks": {"electron_barrier_ev": -0.404, "hole_barrier_ev": 3.302, "percent_with_a_gap": 100.0}, "partly_crystallised": false, "strongest_bragg_peak_of_the_cations": 0.192, "closest_pair_across_without_hydrogen": {"atoms": "Se–O", "angstrom": 2.89}, "hydrogens_on_no_anion": 0, "oxygens_with_two_or_more_hydrogens": 2, "quench_ps": 14.4, "structure_from_learned_potential": {"lattice_angstrom": [[11.424, 0.0, 0.0], [-5.712, 9.894, 0.0], [0.0, 0.0, 23.489]], "sites_fractional": [["W", 0.1574, 0.6548, 0.0763], ["Se", 0.8214, 0.3182, 0.0077], ["Se", 0.8229, 0.3206, 0.1474], ["W", 0.323, 0.9875, 0.0768], ["Se", 0.9897, 0.6549, 0.0066], ["Se", 0.991, 0.6545, 0.1475], ["W", 0.1578, 0.1545, 0.0767], ["Se", 0.8248, 0.8211, 0.0056], ["Se", 0.8227, 0.8208, 0.1473], ["W", 0.3231, 0.4873, 0.0753], ["Se", 0.9907, 0.1544, 0.0059], ["Se", 0.9903, 0.1539, 0.147], ["W", 0.4888, 0.8207, 0.0752], ["Se", 0.1551, 0.4869, 0.0051], ["Se", 0.1582, 0.488, 0.1465], ["W", 0.4898, 0.3212, 0.0768], ["Se", 0.1567, 0.9875, 0.0059], ["Se", 0.1573, 0.9885, 0.1479], ["W", 0.6568, 0.6544, 0.0762], ["Se", 0.3238, 0.32, 0.0053], ["Se", 0.3235, 0.3224, 0.1474], ["W", 0.8232, 0.987, 0.0762], ["Se", 0.4907, 0.6541, 0.0046], ["Se", 0.4884, 0.6545, 0.1454], ["W", 0.6549, 0.1523, 0.0774], ["Se", 0.3224, 0.8216, 0.0049], ["Se", 0.3236, 0.8206, 0.1471], ["W", 0.8232, 0.4876, 0.0772], ["Se", 0.4901, 0.1543, 0.0062], ["Se", 0.4891, 0.1544, 0.148], ["W", 0.9907, 0.8218, 0.0771], ["Se", 0.6576, 0.4871, 0.0058], ["Se", 0.6567, 0.4885, 0.1475], ["W", 0.9903, 0.3207, 0.0768], ["Se", 0.6572, 0.9883, 0.0052], ["Se", 0.6547, 0.9844, 0.1466], ["Ti", 0.0904, 0.7669, 0.5849], ["O", 0.2263, 0.8448, 0.5327], ["O", 0.195, 0.3465, 0.4118], ["O", 0.7041, 0.0629, 0.5455], ["O", 0.1266, 0.3686, 0.5036], ["O", 0.0843, 0.7332, 0.4049], ["O", 0.3469, 0.0806, 0.4521], ["Ti", 0.5179, 0.2866, 0.5825], ["Ti", 0.7876, 0.025, 0.723], ["O", 0.1184, 0.982, 0.7492], ["Ti", 0.4409, 0.6185, 0.3103], ["Ti", 0.2917, 0.3884, 0.7941], ["Ti", 0.5811, 0.6684, 0.4487], ["O", 0.1014, 0.951, 0.4594], ["O", 0.8547, 0.6741, 0.2709], ["O", 0.1501, 0.3722, 0.6056], ["O", 0.5364, 0.1912, 0.8131], ["O", 0.6491, 0.632, 0.6649], ["O", 0.1493, 0.2306, 0.8143], ["Ti", 0.981, 0.723, 0.3293], ["Ti", 0.7486, 0.5271, 0.5173], ["O", 0.6084, 0.8522, 0.7151], ["O", 0.0053, 0.4456, 0.2629], ["O", 0.787, 0.2805, 0.343], ["Ti", 0.2009, 0.8864, 0.7226], ["O", 0.691, 0.1012, 0.7497], ["O", 0.13, 0.7348, 0.293], ["O", 0.5524, 0.6444, 0.769], ["Ti", 0.4403, 0.2915, 0.4392], ["O", 0.9809, 0.1469, 0.7305], ["O", 0.3841, 0.7432, 0.3047], ["O", 0.8461, 0.4655, 0.684], ["Ti", 0.123, 0.227, 0.5515], ["O", 0.8276, 0.9067, 0.6728], ["O", 0.183, 0.866, 0.6489], ["O", 0.9877, 0.3944, 0.427], ["O", 0.5692, 0.6666, 0.3674], ["O", 0.1451, 0.1554, 0.2757], ["O", 0.9121, 0.7323, 0.6232], ["Ti", 0.7573, 0.0972, 0.3522], ["Ti", 0.5227, 0.0422, 0.779], ["O", 0.0834, 0.9378, 0.5703], ["O", 0.4103, 0.6094, 0.6636], ["O", 0.1754, 0.5645, 0.366], ["Ti", 0.0059, 0.2292, 0.4367], ["O", 0.5591, 0.3421, 0.5105], ["O", 0.5716, 0.6348, 0.2626], ["Ti", 0.7695, 0.9769, 0.5019], ["Ti", 0.5382, 0.037, 0.5689], ["O", 0.4048, 0.1038, 0.5677], ["Ti", 0.5671, 0.3608, 0.7925], ["O", 0.384, 0.0013, 0.7325], ["O", 0.434, 0.3723, 0.6148], ["Ti", 0.2564, 0.7595, 0.346], ["O", 0.8226, 0.9287, 0.7781], ["Ti", 0.7876, 0.5884, 0.6639], ["O", 0.9043, 0.4597, 0.905], ["O", 0.0069, 0.2619, 0.3411], ["O", 0.7998, 0.9605, 0.3311], ["Ti", 0.2057, 0.5024, 0.4367], ["O", 0.56, 0.2465, 0.4041], ["O", 0.2823, 0.558, 0.7922], ["O", 0.4622, 0.8796, 0.6071], ["O", 0.9331, 0.4074, 0.5708], ["O", 0.5649, 0.4026, 0.7174], ["O", 0.7164, 0.4611, 0.595], ["O", 0.356, 0.8097, 0.4213], ["O", 0.8237, 0.7232, 0.371], ["O", 0.4951, 0.4615, 0.4325], ["O", 0.088, 0.4314, 0.7054], ["Ti", 0.9102, 0.6055, 0.7935], ["O", 0.3017, 0.7293, 0.713], ["O", 0.7379, 0.4739, 0.8159], ["O", 0.5838, 0.0216, 0.3678], ["O", 0.7939, 0.1315, 0.2617], ["O", 0.0372, 0.1211, 0.6171], ["O", 0.3254, 0.6374, 0.5576], ["O", 0.3858, 0.6127, 0.4524], ["O", 0.7861, 0.4669, 0.4489], ["O", 0.0406, 0.0928, 0.3963], ["Ti", 0.9914, 0.4154, 0.34], ["O", 0.9128, 0.5315, 0.3585], ["O", 0.9579, 0.7129, 0.8566], ["Ti", 0.3935, 0.7703, 0.497], ["Ti", 0.4503, 0.7362, 0.7568], ["Ti", 0.9898, 0.5837, 0.4464], ["O", 0.9938, 0.5004, 0.8009], ["Ti", 0.1408, 0.5694, 0.7536], ["Ti", 0.1892, 0.022, 0.3942], ["Ti", 0.8106, 0.3417, 0.6284], ["O", 0.309, 0.4377, 0.3073], ["O", 0.2522, 0.201, 0.5216], ["Ti", 0.0338, 0.0507, 0.7909], ["O", 0.3063, 0.3672, 0.7194], ["Ti", 0.035, 0.2677, 0.6705], ["O", 0.648, 0.4549, 0.3268], ["Ti", 0.7, 0.6288, 0.3113], ["O", 0.0861, 0.7125, 0.7506], ["O", 0.1426, 0.6361, 0.6122], ["O", 0.0493, 0.9127, 0.3402], ["O", 0.8602, 0.2152, 0.656], ["O", 0.8154, 0.1117, 0.4268], ["Ti", 0.8883, 0.9163, 0.3811], ["Ti", 0.2259, 0.0106, 0.519], ["O", 0.1446, 0.5968, 0.4874], ["Ti", 0.3423, 0.7058, 0.6326], ["Ti", 0.4634, 0.4729, 0.677], ["Ti", 0.9287, 0.9223, 0.6108], ["Ti", 0.1905, 0.2717, 0.3356], ["O", 0.6746, 0.6264, 0.5023], ["Ti", 0.4437, 0.0015, 0.4154], ["O", 0.2997, 0.2112, 0.3777], ["O", 0.968, 0.1219, 0.5042], ["Ti", 0.7201, 0.3847, 0.3752], ["O", 0.3072, 0.9541, 0.3594], ["O", 0.4355, 0.3856, 0.8255], ["O", 0.6297, 0.2108, 0.6114], ["O", 0.7655, 0.8566, 0.441], ["O", 0.9433, 0.64, 0.5177], ["Ti", 0.7082, 0.7528, 0.7312], ["Ti", 0.1187, 0.4946, 0.5609], ["O", 0.0151, 0.9763, 0.8602], ["O", 0.5704, 0.807, 0.4962], ["O", 0.4724, 0.8667, 0.8066], ["O", 0.4801, 0.9719, 0.4944], ["O", 0.8123, 0.8925, 0.5562], ["O", 0.8288, 0.677, 0.7383], ["H", 0.8536, 0.0973, 0.252], ["H", 0.0993, 0.0585, 0.2817], ["H", 0.8413, 0.2268, 0.2514], ["H", 0.0217, 0.5319, 0.2487], ["H", 0.8142, 0.4224, 0.8894], ["H", 0.948, 0.66, 0.8905], ["H", 0.9876, 0.8807, 0.864], ["H", 0.9559, 0.4608, 0.8715]]}, "structure_after_r2scan": {"lattice_angstrom": [[11.424, 0.0, 0.0], [-5.712, 9.894, 0.0], [0.0, 0.0, 23.489]], "sites_fractional": [["W", 0.1101, 0.6095, 0.0743], ["Se", 0.7727, 0.2739, 0.0049], ["Se", 0.776, 0.2775, 0.1455], ["W", 0.2755, 0.9429, 0.0754], ["Se", 0.9426, 0.6118, 0.0047], ["Se", 0.9438, 0.6101, 0.1457], ["W", 0.1104, 0.11, 0.0748], ["Se", 0.7767, 0.777, 0.0038], ["Se", 0.7754, 0.777, 0.1462], ["W", 0.2759, 0.4425, 0.0735], ["Se", 0.9429, 0.1096, 0.0036], ["Se", 0.9431, 0.11, 0.1454], ["W", 0.4421, 0.7763, 0.0744], ["Se", 0.1087, 0.4426, 0.0027], ["Se", 0.1112, 0.4427, 0.1449], ["W", 0.4431, 0.2769, 0.0749], ["Se", 0.1096, 0.9431, 0.004], ["Se", 0.1098, 0.9441, 0.1469], ["W", 0.6095, 0.6102, 0.0748], ["Se", 0.2764, 0.2752, 0.003], ["Se", 0.277, 0.2779, 0.1456], ["W", 0.7753, 0.9429, 0.0748], ["Se", 0.4435, 0.6104, 0.003], ["Se", 0.4406, 0.6086, 0.1449], ["W", 0.6078, 0.1082, 0.0758], ["Se", 0.2759, 0.7774, 0.0035], ["Se", 0.2757, 0.7754, 0.146], ["W", 0.7754, 0.4436, 0.0749], ["Se", 0.4425, 0.1092, 0.0043], ["Se", 0.4418, 0.11, 0.1467], ["W", 0.9432, 0.7782, 0.0757], ["Se", 0.6094, 0.4435, 0.0035], ["Se", 0.6092, 0.4439, 0.1462], ["W", 0.9428, 0.2768, 0.0743], ["Se", 0.6092, 0.9437, 0.0037], ["Se", 0.6077, 0.9407, 0.1463], ["Ti", 0.1038, 0.7782, 0.5859], ["O", 0.24, 0.8565, 0.533], ["O", 0.2063, 0.3571, 0.4122], ["O", 0.7191, 0.0751, 0.545], ["O", 0.1423, 0.3841, 0.5034], ["O", 0.0946, 0.7448, 0.4066], ["O", 0.3582, 0.0915, 0.453], ["Ti", 0.5339, 0.3, 0.584], ["Ti", 0.8053, 0.0396, 0.722], ["O", 0.1299, 0.9962, 0.7471], ["Ti", 0.4541, 0.6321, 0.3095], ["Ti", 0.3064, 0.4015, 0.7956], ["Ti", 0.5938, 0.6814, 0.4491], ["O", 0.1141, 0.9643, 0.461], ["O", 0.8646, 0.6816, 0.2717], ["O", 0.1663, 0.3862, 0.605], ["O", 0.5552, 0.2066, 0.8127], ["O", 0.6645, 0.6449, 0.667], ["O", 0.1635, 0.2439, 0.8148], ["Ti", 0.9895, 0.7318, 0.3298], ["Ti", 0.7624, 0.541, 0.5191], ["O", 0.6212, 0.8624, 0.7159], ["O", 0.9972, 0.4541, 0.2633], ["O", 0.7975, 0.2917, 0.3469], ["Ti", 0.2146, 0.9014, 0.7238], ["O", 0.7031, 0.1128, 0.7465], ["O", 0.1402, 0.7463, 0.2942], ["O", 0.5683, 0.659, 0.771], ["Ti", 0.4464, 0.3035, 0.4427], ["O", 0.9962, 0.1605, 0.7302], ["O", 0.3973, 0.7573, 0.3061], ["O", 0.8649, 0.4812, 0.6842], ["Ti", 0.1401, 0.2427, 0.5504], ["O", 0.8387, 0.9216, 0.6717], ["O", 0.1966, 0.8768, 0.6503], ["O", 1.0, 0.4062, 0.4275], ["O", 0.579, 0.6756, 0.3679], ["O", 0.1592, 0.1655, 0.278], ["O", 0.9272, 0.7475, 0.6243], ["Ti", 0.7682, 0.1083, 0.352], ["Ti", 0.5393, 0.0567, 0.7791], ["O", 0.101, 0.9526, 0.5718], ["O", 0.4262, 0.6203, 0.6623], ["O", 0.1837, 0.5756, 0.3656], ["Ti", 0.0191, 0.2445, 0.4368], ["O", 0.5741, 0.3579, 0.5126], ["O", 0.5847, 0.6481, 0.2625], ["Ti", 0.7844, 0.99, 0.5004], ["Ti", 0.5547, 0.0505, 0.5691], ["O", 0.4207, 0.1171, 0.5676], ["Ti", 0.5833, 0.3757, 0.7932], ["O", 0.3979, 0.013, 0.7333], ["O", 0.4467, 0.3818, 0.6164], ["Ti", 0.2685, 0.7735, 0.3455], ["O", 0.8385, 0.943, 0.7778], ["Ti", 0.8051, 0.6038, 0.6663], ["O", 0.9068, 0.4279, 0.904], ["O", 0.0186, 0.275, 0.3418], ["O", 0.8121, 0.9727, 0.3308], ["Ti", 0.2187, 0.5161, 0.4348], ["O", 0.5688, 0.2578, 0.4073], ["O", 0.296, 0.5701, 0.7933], ["O", 0.4785, 0.8952, 0.609], ["O", 0.9495, 0.4235, 0.5711], ["O", 0.5827, 0.4171, 0.7181], ["O", 0.7307, 0.4748, 0.5968], ["O", 0.3661, 0.8228, 0.422], ["O", 0.8344, 0.7345, 0.3713], ["O", 0.5044, 0.4738, 0.4357], ["O", 0.106, 0.4464, 0.7052], ["Ti", 0.9273, 0.6194, 0.7964], ["O", 0.3191, 0.7412, 0.7136], ["O", 0.7536, 0.4886, 0.8165], ["O", 0.5955, 0.033, 0.3692], ["O", 0.7905, 0.1403, 0.2631], ["O", 0.0528, 0.1354, 0.6164], ["O", 0.3393, 0.6529, 0.558], ["O", 0.398, 0.6272, 0.4522], ["O", 0.7981, 0.4788, 0.4511], ["O", 0.0546, 0.1045, 0.3957], ["Ti", 0.9979, 0.4263, 0.3389], ["O", 0.9226, 0.5427, 0.3609], ["O", 0.9746, 0.7212, 0.8607], ["Ti", 0.4064, 0.7842, 0.4966], ["Ti", 0.4651, 0.7502, 0.7592], ["Ti", 0.0021, 0.5957, 0.4471], ["O", 0.0072, 0.5113, 0.8004], ["Ti", 0.1559, 0.5824, 0.7547], ["Ti", 0.1989, 0.0353, 0.3948], ["Ti", 0.8271, 0.3573, 0.6283], ["O", 0.3207, 0.4521, 0.3092], ["O", 0.2706, 0.2191, 0.5192], ["Ti", 0.0475, 0.0632, 0.7916], ["O", 0.3214, 0.3812, 0.7206], ["Ti", 0.0524, 0.2828, 0.6703], ["O", 0.6562, 0.4659, 0.33], ["Ti", 0.7101, 0.639, 0.3113], ["O", 0.1055, 0.7288, 0.7538], ["O", 0.1574, 0.6501, 0.6127], ["O", 0.0597, 0.9217, 0.3416], ["O", 0.8784, 0.232, 0.6556], ["O", 0.829, 0.1212, 0.427], ["Ti", 0.9008, 0.9288, 0.3803], ["Ti", 0.2414, 0.0219, 0.5197], ["O", 0.1587, 0.6092, 0.487], ["Ti", 0.3595, 0.7202, 0.6336], ["Ti", 0.4784, 0.4853, 0.678], ["Ti", 0.9448, 0.9376, 0.6106], ["Ti", 0.2013, 0.2839, 0.3357], ["O", 0.6908, 0.6416, 0.5026], ["Ti", 0.4548, 0.0154, 0.4157], ["O", 0.312, 0.2241, 0.3796], ["O", 0.9846, 0.1376, 0.504], ["Ti", 0.728, 0.3951, 0.3781], ["O", 0.3187, 0.9667, 0.3599], ["O", 0.452, 0.4011, 0.8261], ["O", 0.6461, 0.2239, 0.6113], ["O", 0.7763, 0.8674, 0.4405], ["O", 0.9573, 0.6531, 0.5196], ["Ti", 0.7221, 0.767, 0.7325], ["Ti", 0.1357, 0.5091, 0.5603], ["O", 0.0299, 0.9835, 0.8585], ["O", 0.5842, 0.8196, 0.4965], ["O", 0.4885, 0.882, 0.8075], ["O", 0.4934, 0.9835, 0.4948], ["O", 0.8315, 0.9074, 0.555], ["O", 0.8469, 0.6924, 0.7396], ["H", 0.8419, 0.1045, 0.2444], ["H", 0.1122, 0.0678, 0.2761], ["H", 0.8252, 0.2318, 0.2488], ["H", 0.0003, 0.5286, 0.2423], ["H", 0.8174, 0.3961, 0.8887], ["H", 0.9583, 0.6732, 0.8967], ["H", 0.0048, 0.8892, 0.866], ["H", 0.9608, 0.4412, 0.87]]}, "definitions": "The barrier for holes is the channel's valence edge less the insulator's, and that for electrons is the insulator's conduction edge less the channel's. By our own rule, the glass's valence edge passes over one filled level for every 20 anions, which in oxides usually puts it 0.2 to 0.7 eV under the highest, and with nitrogen can put it further. Its conduction edge passes over up to as many empty levels that are spread over fewer than ten atoms.", "run_times": ["r²SCAN and HSE06 on the channel in our DFT code, 2 runs (3 to 12 atoms): 24 to 45 s each on 16 vCPUs (AMD EPYC, Intel Xeon).", "melt, quench and vibrations of the glass with PET-MAD, 6 runs (105 atoms): 1,273 to 3,228 s each on 4 vCPUs (AMD EPYC, Intel Xeon).", "r²SCAN relaxation of the glass in our DFT code, 6 runs (105 atoms): 143 to 1,404 s each on 16 vCPUs (AMD EPYC, Intel Xeon).", "levels of the glass in our DFT code, once with HSE06 and twice with dielectric-dependent PBE0, 6 runs (105 atoms): 282 to 732 s each on 16 vCPUs (AMD EPYC).", "melt and quench of the film with PET-MAD, 16 runs (135 atoms): 877 to 2,241 s each on 4 vCPUs (AMD EPYC, Intel Xeon).", "relaxation of the sheet on the film with PET-MAD and D3, 16 runs (171 atoms): 391 to 597 s each on 4 vCPUs (AMD EPYC, Intel Xeon).", "r²SCAN+rVV10 relaxation of the stack in our DFT code, 16 runs (171 atoms): 78 to 307 s each on 16 vCPUs (AMD EPYC, Intel Xeon)."]}